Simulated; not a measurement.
{"formula": "LaCu4Au8", "space_group": "I4/mmm", "property": "relaxed structure and formation energy", "method": {"name": "r²SCAN", "program": "dft", "known_error": "On alloys and other crystals with few anions or none in our tests, it missed measured formation enthalpies by 0.05 eV per atom and volumes by 1.5% on average. Its competing phases and elements may have used any of our builds. Put on one zero, their energies agreed within 0.13 meV per atom in nine of ten, but about one magnetic run in fifty ended in another state."}, "notes": ["A learned potential took the relaxation's first steps, and DFT finished it. No distortion of lower symmetry was looked for, except any that an order of spins or orbitals brings, so the crystal may be unstable against one.", "The values with spin–orbit coupling rest on a further run, with no atom moved. All the others leave it out.", "The hull is built from a list of measured and predicted phases of these elements, in the same method. Most of those were relaxed by a learned potential and then loosely by DFT, which in a few left the potential's cell as it was.", "In our tests the cohesive energies of 22 transition metals missed by 0.4 eV per atom on average, and a compound carries its elements' errors in proportion.", "The states at the Fermi level are averaged over about 0.1 eV.", "A label such as Au1 counts that element's sites, in the structure's order.", "The formation energy is relative to double hcp La, fcc Cu and fcc Au.", "Our list of phases has no other structure of this formula, so none was compared."], "values": {"formation_energy_eV_per_atom": -0.298, "energy_above_hull_meV_per_atom": 0, "cohesive_energy_eV_per_atom": 3.91, "band_gap_eV": 0.0, "states_at_fermi_level_per_eV_per_atom": 0.29, "unenhanced_sommerfeld_coefficient_mJ_per_K2_per_mol_of_atoms": 0.68, "density_g_per_cm3": 14.78, "volume_Å3_per_atom": 17.02, "magnetic_order": "none", "formation_energy_with_spin_orbit_eV_per_atom": -0.304, "band_gap_with_spin_orbit_eV": 0.0, "states_at_fermi_level_with_spin_orbit_per_eV_per_atom": 0.3, "dimensions_of_bonding": 3, "is_polar": false, "nearest_neighbours_Å": {"Cu–Au": 2.65, "Cu–Cu": 2.65, "La–Au": 3.11}, "neighbours": {"La": "12 Au (4 at 3.11 and 8 at 3.33 Å) and 8 Cu at 3.49 Å", "Cu": "2 Cu at 2.65 Å, 8 Au (4 at 2.65 and 4 at 2.77 Å) and 2 La at 3.49 Å [icosahedron]", "Au1": "4 Cu at 2.77 Å, 9 Au (5 at 2.86 to 2.94 and 4 at 3.36 Å) and 1 La at 3.11 Å", "Au2": "4 Cu at 2.65 Å, 6 Au (4 at 2.86 and 2 at 2.94 Å) and 2 La at 3.33 Å [distorted icosahedron]"}, "lowest_mixture_of_other_formulas": [{"formula": "CuAu", "space_group": "P4/mmm", "share_of_atoms": 0.615, "formation_energy_eV_per_atom": -0.055, "structure_is_from": "the Materials Project"}, {"formula": "La14Au51", "space_group": "P-6", "share_of_atoms": 0.303, "formation_energy_eV_per_atom": -0.712, "structure_is_from": "the Materials Project"}, {"formula": "LaAu6", "space_group": "C2/c", "share_of_atoms": 0.082, "formation_energy_eV_per_atom": -0.484, "structure_is_by_analogy": true}], "energy_above_that_mixture_meV_per_atom": -9}, "structure": {"cell": {"a": 9.143, "c": 5.293}, "sites": [["La", "2a", 0, 0, 0], ["Cu", "8f", 0.25, 0.25, 0.25], ["Au", "8i", 0.3402, 0, 0], ["Au", "8j", 0.2787, 0.5, 0]], "relaxed_in": "r²SCAN", "before_relaxation": {"source": "a calculated one from the Alexandria database", "space_group": "I4/mmm", "cell": {"a": 9.232, "c": 5.367}, "sites": [["La", "2a", 0, 0, 0], ["Cu", "8f", 0.25, 0.25, 0.25], ["Au", "8i", 0.3399, 0, 0], ["Au", "8j", 0.2791, 0.5, 0]]}}, "notes_on_the_results": {"notes": ["The relaxed crystal is itself among the listed phases, one from Alexandria.", "No lower state came from starting with parallel spins."]}, "run_times": {"relaxation_and_ground_state": ["The learned potential PET-MAD, first guess at the structure, which DFT may not use (13 atoms): 10 s on 4 vCPUs (AMD EPYC).", "r²SCAN single point, 5 runs (13 atoms): from 11 s (45 k-points, spin-polarised) to 25 s (384 k-points) on 4 vCPUs (AMD EPYC), summing to 84 s.", "r²SCAN relaxation (13 atoms, 160 k-points, 5 steps): 10 s on 16 vCPUs (AMD EPYC).", "r²SCAN single point with band energies (13 atoms, 180 k-points, bands at 129 k-points): 14 s on 16 vCPUs (AMD EPYC).", "r²SCAN single point with density of states (13 atoms, 6×6×6 k-mesh, 12×12×12 k-mesh for the density of states): 15 s on 16 vCPUs (AMD EPYC).", "r²SCAN+SOC single point with density of states (13 atoms, 6×6×6 k-mesh, 12×12×12 k-mesh for the density of states): 58 s on 16 vCPUs (AMD EPYC).", "Together these used 32 vCPU-minutes."]}}